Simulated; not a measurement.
{"formula": "Li2PuF6", "space_group": "P-31m", "property": "refractive index and optical absorption", "method": {"name": "r²SCAN by independent particles, moved to HSE06's gap, without excitons, local fields, phonons or spin–orbit coupling", "program": "dft", "known_error": "We have no test on magnets, and in our tests on 54 other crystals with direct gaps over 1.2 eV, it missed the refractive index measured below the gap by 3% on average."}, "notes": ["Spin–orbit coupling, which is left out, splits a partly filled f shell, and may change the gap and this spectrum markedly.", "The onsets share the error of HSE06's gap. We have no test on such magnets, and in our tests on four magnetic dioxides of actinides HSE06 missed the measured gap by 0.3 eV on average.", "The remaining notes are on the crystal's structure and ground state.", "A partly filled 5f shell has several states in r²SCAN, and a calculation can end in one that is up to 0.1 eV per atom above the lowest, with another gap and another ranking of the magnetic orders.", "r²SCAN puts the filled 5f levels of plutonium too high and the empty ones too low, so the real gap may be much wider than r²SCAN's, as it was by 1.5 to 2 eV in our tests of three dioxides.", "r²SCAN can choose the wrong magnetic order, or give one to a crystal that really has none."], "caution": "Some of these results are doubtful; see the notes after them.", "structure": {"cell": {"a": 4.993, "c": 4.946}, "sites": [["Li", "2c", "1/3", "2/3", 0], ["Pu", "1b", 0, 0, 0.5], ["F", "6k", 0.3435, 0, 0.2302]], "relaxed_in": "r²SCAN", "starting_structure": "a calculated one from the Open Quantum Materials Database"}, "values": {"refractive_index_at_long_wavelengths": 1.54, "electronic_permittivity": 2.37, "refractive_index_at_589_nm": 1.55, "refractive_index_at_589_nm_by_polarisation": {"across c": 1.54, "along c": 1.58}, "birefringence_at_long_wavelengths": 0.035, "birefringence_at_589_nm": 0.037, "abbe_number": 64, "onset_of_direct_absorption_at_1_per_μm_eV": 3.88, "onset_above_band_gap_eV": 0.07, "onset_of_direct_absorption_at_10_per_μm_eV": 7.03, "direct_absorption_at_589_nm_per_μm": 0, "efficiency_of_an_ideal_solar_cell_0.5_μm_thick_by_direct_absorption_percent": 0.1}, "ground_state": {"method": "r²SCAN", "program": "dft", "energy_above_hull_meV_per_atom": 0, "magnetic_order": "ferromagnetic", "kind_of_order_is_decided_in_this_method": false}, "notes_on_the_results": {"notes": ["Every transition is moved up by 2.38 eV, which makes the least direct gap 3.88 eV, as in HSE06. The band gap in HSE06 is 3.81 eV, and without phonons nothing is absorbed between the two.", "The transition across r²SCAN's least direct gap, at Γ, is forbidden or nearly so: its Kane energy 2|p|²/m is under 0.01 eV. No transition at that point up to 3.0 eV higher has a mean Kane energy of 1 eV.", "The polarisations' onsets lie close together: their spread, from where one reaches 1 per μm to where all do, is 0.01 eV.", "Up to 11 eV, the mean ε₂, smoothed by 0.1 eV, has peaks of 0.76 at 7.3 eV, 3.2 at 9.7 eV and 1.7 at 10.2 eV.", "The shift exceeds the gap that it corrects, so the strength of the absorption near the edge is uncertain. Where that absorption is strong, the index is uncertain too, even at long wavelengths. In a magnet one shift for all transitions is crude, and those within an ion's own shell, which colour many such crystals, are missing. With Pu, spin–orbit coupling could lower the edge by anything from almost nothing to about 1.2 eV, and no value from this spectrum is corrected for that. If p, d or f levels of Pu form a band edge, spin–orbit coupling mixes them, which can brighten a weak or forbidden transition, though not one that parity forbids. r²SCAN misplaces the f levels of Pu, so the transitions from or to them are unreliable.", "The remaining notes are on the crystal's structure and ground state.", "The ground state's moments on plutonium are the spins alone, without the orbital moments that spin–orbit coupling brings. The real moments on plutonium, and their order, may be quite different, or they may vanish.", "The magnetic order is undecided, since the lowest states are too close to rank with confidence."]}, "run_times": {"this_property": ["HSE06 single point with band energies, 2 runs (9 atoms, 81 k-points, bands at 6 k-points, spin-polarised): 95 to 98 s each on 16 vCPUs (AMD EPYC).", "PBEsol+U single point, 2 runs (9 atoms, 3×3×3 k-mesh, spin-polarised): 3 s each on 4 vCPUs (AMD EPYC).", "PBEsol+U search for the lowest filling of the orbitals (9 atoms, 3×3×3 k-mesh, spin-polarised, light settings): 8 s on 4 vCPUs (AMD EPYC).", "r²SCAN single point with independent-particle optics, 2 runs (9 atoms, 8×8×8 k-mesh, spin-polarised): 65 s (1 k-point for the optics, 24 empty bands) and 9.2 min (37 empty bands, k·p interpolation between the k-points) on 4 vCPUs (Intel Xeon).", "Together these used 94 vCPU-minutes."]}}